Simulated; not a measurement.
{"formula": "Ca5Au2N4", "space_group": "P4/ncc", "property": "Bader charges", "method": {"name": "r²SCAN, with Bader's analysis of the density", "program": "our DFT code", "known_error": "In our tests on over 100 crystals, our DFT code's and VASP's mean charges of an element differed by 0.01 e in the median, and by about 0.3 e at most, in perchlorates, where our DFT code's match a calculation with all the electrons."}, "notes": ["Sites are numbered by element in the order of the structure's list, and are given only where an element's atoms differ by 0.05 e or more.", "A Bader charge is not an oxidation state: in a salt it's usually smaller, and in an alloy it also counts how the atoms share the space.", "Our own script averages the atoms' charges, and gives any maximum of the density on a bond between two like atoms of a non-metal or metalloid to those atoms.", "The values leave out spin–orbit coupling."], "values": {"mean_charges_e": {"Ca": 1.44, "Au": -0.26, "N": -1.67}, "charges_of_unlike_sites_e": {"Ca1": 1.5, "Ca2": 1.43}, "mean_basin_volumes_Å3": {"Ca": 14.1, "Au": 31.6, "N": 18.2}}, "structure": {"origin_choice": 2, "cell": {"a": 7.946, "c": 13.075}, "sites": [["Ca", "4c", 0.25, 0.25, 0.1325], ["Ca", "16g", 0.0767, 0.6338, 0.0855], ["Au", "8f", 0.092, 0.908, 0.25], ["N", "16g", 0.0505, 0.6382, 0.9045]], "relaxed_in": "r²SCAN", "starting_structure": "a calculated one from the Materials Project"}, "ground_state": {"method": "r²SCAN", "program": "our DFT code", "energy_above_hull_meV_per_atom": 20, "magnetic_order": "none"}, "notes_on_the_results": {"notes": ["The remaining notes are on the crystal's structure and ground state.", "At its size, the gap in r²SCAN is typically 20 to 40% too narrow, by our tests, and can be under half the real one."]}, "run_times": {"this_property": ["Our DFT code, r²SCAN single point with Bader charges (44 atoms, 75 k-points): 27 s on 16 vCPUs (AMD EPYC)."]}}